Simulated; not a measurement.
{"material": "amorphous In₇₉Sn₁₃Ga₈ oxide", "family": "amorphous oxide semiconductors", "design": {"base": "In", "second": "Sn", "second_percent": 13, "third": "Ga", "third_percent": 8, "fourth": null, "fourth_percent": 0}, "nominal_atomic_percent": {"Ga": 3.12, "In": 30.8, "O": 61.01, "Sn": 5.07}, "method": "One cell of this glass, which learned potentials quenched from the melt and DFT then relaxed. One cell's values scatter about the glass's. Springs kept the hot anions from pairing. So fast a quench leaves more disorder than a real glass has, and the composition may really crystallise or unmix. VASP then calculated the cells in r²SCAN+rVV10 at one k-point, without spin. A cell counts as relaxed if no force is over 0.15 eV/Å. A learned potential proposes how the ions follow a strain or a field, and directions in which it slides are pinned. That can leave one cell's modulus a fifth too high. The moduli are Voigt's averages, an upper bound. Neighbours are counted within 1.32 times the cation's usual distance to its three nearest anions, and their means are over the cations. The mean bond length averages each kind of bond's median. The formation energy is from the elements' crystals and molecules, whose runs had their own cutoff and k-meshes, with no correction. The electrons' responses are plain r²SCAN's. ε∞ is from our DFT code, by perturbation theory on a 3×3×3 mesh, with the cells as VASP had relaxed them. The ions' part of κ is VASP's, with Born charges from a finite field at one k-point. The spectrum is VASP's, of independent electrons on a 3×3×3 mesh, with the empty bands raised by HSE06's shift. Tauc's line is fitted where α is 30,000 to 200,000 per cm, and no gap is given where it ends well below the cells' lowest transitions. The index is at 633 nm, from our DFT code's ε∞, with that spectrum's dispersion.", "check_against_measurements": {"summary": "Against measurements on dense films and bulk glasses of oxides and oxynitrides, this method's mean error, and its root-mean-square error in a change, were: density 1% low and 5% (45 cases); Young's modulus 18% low and 21% (29 cases); index 1% high and 3% (34 cases); dielectric constant κ 3% low and 37% (76 cases); Tauc gap 13% low and 23% (31 cases, and 1 with no value). Over amorphous materials of all sorts, they were 1% high and 2% for 50 bond lengths, and 1% high and 13% for 53 coordination numbers. No formation energy or thermal conductivity was compared. Those cases had ε∞ from VASP's finite field at one k-point, so the index and κ with our DFT code's ε∞ haven't been compared with measurements.", "properties": {"density": {"bar": "met", "least_change_taken_as_resolved": "12%"}, "Young's modulus": {"bar": "missed, with an error in a change of 21% (23% among films), against a bar of 11% and 64% for predicting no change", "least_change_taken_as_resolved": "26%"}, "refractive index": {"bar": "missed, with an error in a change of 4.1% among films, against a bar of 3.5% and 19% for predicting no change", "least_change_taken_as_resolved": "7%"}, "dielectric constant κ": {"bar": "missed, with an error in a change of 37% (45% among films), against a bar of 15% and 90% for predicting no change", "least_change_taken_as_resolved": "57%"}, "mean bond length": {"bar": "missed, with an error in a change of 2.7% among films, against a bar of 2% and 22% for predicting no change", "least_change_taken_as_resolved": "4%"}, "mean coordination number": {"bar": "missed, with an error in a change of 13% (15% among films), against a bar of 10% and 69% for predicting no change", "least_change_taken_as_resolved": "17%"}}}, "atoms_in_the_cell": {"Ga": 3, "In": 31, "O": 61, "Sn": 5}, "density_g_per_cm3": 6.748, "youngs_modulus_gpa": 102.576, "mean_coordination": 5.718, "mean_bond_length_angstrom": 2.131, "formation_energy_ev_per_atom": -1.797, "static_dielectric_constant": 17.776, "refractive_index": 2.188, "bulk_modulus_gpa": 115.16, "shear_modulus_gpa": 37.948, "electronic_dielectric_constant": 4.471, "hse06_gap_between_levels_at_gamma_ev": 2.204, "failures": [], "structure_from_the_learned_potential": {"cubic_cell_side_angstrom": 10.981, "positions_angstrom": {"Ga": [[8.927, 10.176, 3.031], [6.977, 9.003, 1.18], [7.97, 3.098, 9.087]], "In": [[0.622, 3.467, 4.922], [8.984, 9.256, 6.646], [3.778, 9.852, 5.413], [5.663, 3.174, 1.305], [2.525, 2.379, 6.978], [5.705, 1.048, 10.198], [2.453, 4.907, 1.98], [3.892, 5.508, 4.964], [8.747, 1.421, 6.129], [9.857, 6.66, 5.008], [7.366, 4.937, 6.155], [6.266, 0.64, 3.581], [0.314, 10.731, 5.026], [10.593, 8.701, 9.98], [6.441, 8.116, 4.376], [2.659, 2.248, 10.501], [9.086, 2.789, 2.84], [4.937, 6.889, 0.292], [3.079, 10.268, 8.793], [0.653, 0.214, 1.372], [9.407, 7.085, 1.67], [1.452, 7.668, 7.184], [8.086, 6.55, 9.238], [2.872, 2.141, 3.513], [2.351, 5.488, 9.567], [5.113, 4.12, 8.719], [10.866, 1.088, 8.644], [1.653, 8.154, 3.145], [6.979, 9.379, 9.023], [8.695, 0.843, 0.252], [10.461, 4.05, 0.36]], "O": [[5.811, 10.202, 5.395], [0.686, 6.061, 8.515], [2.9, 6.303, 0.49], [9.161, 4.812, 1.78], [8.89, 5.97, 7.338], [5.017, 8.86, 1.264], [6.734, 1.734, 5.354], [7.686, 10.817, 7.387], [10.841, 10.31, 3.008], [10.778, 8.238, 6.126], [9.921, 2.264, 4.609], [2.919, 3.622, 5.26], [1.526, 4.006, 0.014], [3.993, 3.597, 2.557], [6.131, 2.205, 8.293], [1.932, 1.113, 8.848], [6.95, 9.672, 3.015], [7.257, 2.427, 10.874], [8.256, 0.844, 2.417], [2.734, 6.394, 3.43], [8.945, 8.622, 8.708], [1.572, 1.437, 5.066], [9.624, 4.165, 9.497], [4.595, 2.927, 10.526], [3.05, 3.668, 8.585], [9.054, 10.501, 4.868], [8.142, 7.791, 5.413], [10.272, 2.074, 1.128], [10.413, 0.095, 6.919], [1.891, 9.292, 4.88], [2.131, 9.504, 1.615], [7.11, 10.473, 10.822], [8.998, 1.508, 9.234], [6.512, 7.692, 7.89], [5.419, 0.964, 1.575], [10.643, 10.744, 10.569], [8.937, 9.169, 1.382], [5.945, 5.713, 4.393], [8.544, 3.327, 7.141], [4.349, 6.266, 9.246], [3.447, 8.826, 7.378], [3.718, 0.143, 10.591], [3.969, 0.196, 3.581], [7.019, 4.737, 9.256], [0.144, 5.226, 5.854], [7.033, 3.247, 2.887], [0.423, 2.895, 7.341], [8.559, 5.041, 4.41], [4.633, 7.757, 5.304], [1.117, 3.586, 2.915], [6.853, 7.742, 10.653], [5.894, 5.291, 1.258], [7.491, 7.201, 2.531], [3.814, 0.72, 6.73], [5.405, 5.156, 6.858], [1.342, 8.947, 8.92], [10.806, 7.17, 3.164], [9.885, 6.852, 10.669], [2.391, 1.312, 1.495], [2.946, 6.262, 6.779], [5.3, 10.569, 8.62]], "Sn": [[5.871, 0.664, 6.901], [4.698, 7.139, 7.352], [3.868, 10.568, 1.572], [7.148, 5.258, 2.874], [10.393, 4.644, 7.677]]}}, "structure_relaxed_by_dft": {"cubic_cell_side_angstrom": 10.952, "positions_angstrom": {"Ga": [[8.906, 10.147, 3.038], [6.963, 8.975, 1.178], [7.947, 3.088, 9.074]], "In": [[0.618, 3.454, 4.91], [8.935, 9.213, 6.628], [3.778, 9.833, 5.39], [5.636, 3.168, 1.308], [2.518, 2.374, 6.966], [5.688, 1.046, 10.176], [2.421, 4.907, 1.968], [3.884, 5.467, 4.94], [8.736, 1.41, 6.132], [9.828, 6.625, 4.989], [7.343, 4.875, 6.135], [6.269, 0.679, 3.576], [0.319, 10.675, 5.039], [10.588, 8.66, 9.942], [6.419, 8.1, 4.34], [2.64, 2.249, 10.486], [9.074, 2.8, 2.842], [4.918, 6.877, 0.288], [3.073, 10.232, 8.779], [0.644, 0.197, 1.377], [9.375, 7.064, 1.655], [1.461, 7.658, 7.108], [8.074, 6.528, 9.201], [2.86, 2.119, 3.502], [2.332, 5.506, 9.527], [5.086, 4.121, 8.7], [10.838, 1.086, 8.638], [1.64, 8.129, 3.143], [6.963, 9.351, 9.005], [8.675, 0.839, 0.258], [10.44, 4.051, 0.369]], "O": [[5.816, 10.192, 5.383], [0.67, 6.075, 8.477], [2.878, 6.31, 0.489], [9.101, 4.808, 1.76], [8.864, 5.952, 7.293], [4.995, 8.826, 1.28], [6.711, 1.768, 5.358], [7.666, 10.79, 7.383], [10.829, 10.256, 3.023], [10.735, 8.224, 6.087], [9.894, 2.257, 4.61], [2.909, 3.598, 5.242], [1.524, 4.008, 0.007], [3.957, 3.592, 2.549], [6.108, 2.207, 8.277], [1.936, 1.109, 8.828], [6.931, 9.668, 3.001], [7.24, 2.431, 10.861], [8.251, 0.853, 2.418], [2.72, 6.375, 3.43], [8.929, 8.585, 8.69], [1.569, 1.412, 5.052], [9.609, 4.144, 9.472], [4.573, 2.926, 10.497], [3.023, 3.678, 8.559], [9.013, 10.486, 4.874], [8.124, 7.772, 5.356], [10.255, 2.069, 1.116], [10.398, 0.075, 6.924], [1.891, 9.233, 4.9], [2.12, 9.471, 1.61], [7.087, 10.447, 10.802], [8.959, 1.486, 9.207], [6.509, 7.679, 7.843], [5.4, 0.973, 1.585], [10.63, 10.706, 10.528], [8.937, 9.152, 1.369], [5.926, 5.68, 4.374], [8.525, 3.311, 7.126], [4.338, 6.272, 9.215], [3.462, 8.812, 7.349], [3.711, 0.135, 10.572], [3.949, 0.185, 3.579], [6.996, 4.732, 9.222], [0.165, 5.22, 5.835], [7.003, 3.22, 2.893], [0.42, 2.884, 7.328], [8.543, 4.996, 4.388], [4.621, 7.743, 5.267], [1.061, 3.601, 2.888], [6.84, 7.717, 10.622], [5.867, 5.279, 1.253], [7.453, 7.193, 2.509], [3.805, 0.725, 6.706], [5.388, 5.13, 6.831], [1.373, 8.897, 8.893], [10.775, 7.133, 3.143], [9.879, 6.815, 10.637], [2.376, 1.309, 1.497], [2.94, 6.237, 6.748], [5.282, 10.534, 8.601]], "Sn": [[5.857, 0.668, 6.89], [4.695, 7.123, 7.313], [3.857, 10.533, 1.575], [7.13, 5.24, 2.86], [10.375, 4.64, 7.655]]}}, "run_times": ["r²SCAN response to a field in our DFT code, 4 runs (100 atoms): 29 to 34 s each on one H100."]}